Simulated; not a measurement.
{"formula": "Y3CuO6", "space_group": "P-1", "property": "large polarons", "method": {"name": "r²SCAN, by Fröhlich's model and Feynman's solution of it, from the band masses, the Born charges and the vibrations at Γ", "program": "dft", "known_error": "In our tests on six simple semiconductors and halides, the electrons' coupling lay within 20% of the value that follows from measurements in five (listed by Devreese, arXiv:cond-mat/0004497) and was half of it in CuCl (whose measured phonon we took from memory), and holes, edges of d or f bands and compounds of Pb, Bi or Po weren't tested."}, "notes": ["Masses are in electron masses, at the polar phonons' energy from each band edge, and α is the Fröhlich coupling. The model leaves out short-range forces, which can trap a carrier whatever its α.", "Here k is in the reciprocal vectors of the cell that is given.", "The remaining notes are on the crystal's structure and ground state.", "In our tests on oxides and fluorides of Cu or Ag that is beyond divalent, the gap in r²SCAN was typically 45 to 65% narrower than HSE06's, which may itself be too wide."], "caution": "Some of these results are doubtful; see the notes after them.", "structure": {"cell": {"a": 3.579, "b": 5.394, "c": 6.826, "alpha": 91.11, "beta": 102.29, "gamma": 91.53}, "sites": [["Y", "1a", 0, 0, 0], ["Y", "2i", 0.3908, 0.468, 0.73], ["Cu", "1b", 0, 0, 0.5], ["O", "2i", 0.1236, 0.8049, 0.302], ["O", "2i", 0.1499, 0.2904, 0.388], ["O", "2i", 0.4798, 0.7428, 0.9788]], "relaxed_in": "r²SCAN", "starting_structure": "a calculated one from the Open Quantum Materials Database"}, "values": {"electron_frohlich_coupling": 3.38, "electron_polaron_binding_meV": 203, "electron_polaron_mass_m_e": 5.4, "hole_frohlich_coupling": 4.4, "hole_polaron_binding_meV": 268, "hole_polaron_mass_m_e": null, "mean_longitudinal_polar_phonon_meV": 57}, "ground_state": {"method": "r²SCAN", "program": "dft", "energy_above_hull_meV_per_atom": 20, "magnetic_order": "none"}, "notes_on_the_results": {"notes": ["ε∞ is 5.21 and ε₀ is 16.0, and 1/ε∞ − 1/ε₀, as a mean over directions, is 0.131. The longitudinal polar modes that screen most lie between 25 and 82 meV. One mean stands for them only roughly.", "Electrons, at the zone-boundary point k = (0, 0.5, 0): the conductivity mass is 2.3, and α uses ⟨√m⟩² = 2.5. Summed over the polar modes, α is 3.38, and with a mean phonon of 57 meV the length √(ħ/2mω) is 5.1 Å. The polaron is bound by 203 meV, and its mass is 5.4. With the band's anisotropy, the coupling adds to the polaron's mass, to first order, as α = 3.99 would in a round band. By direction and band, the masses run from about 0.99 to 5.7 or more, so one mass stands for them only roughly. So heavy a carrier, with so short a length, may really be a small polaron, which this model doesn't describe.", "Holes, at Γ: the conductivity mass is 1.6, and α uses ⟨√m⟩² = 4.0. Summed over the polar modes, α is 4.40, and with a mean phonon of 57 meV the length √(ħ/2mω) is 4.1 Å. The polaron is bound by 268 meV, and its mass is 16. With the band's anisotropy, the coupling adds to the polaron's mass, to first order, as α = 8.48 would in a round band. By direction and band, the masses run from about 0.50 to 70 or more, so one mass stands for them only roughly. The polaron's mass counts as no value, since at so strong a coupling it rises steeply with any error in α, and the carrier may trap itself. Many carriers would lie further from the edge than the band was followed, so the conductivity mass and the polaron's mass are rough.", "Each band within 0.12 eV of an edge is calculated out to 0.4 Å⁻¹ from it, and interpolated smoothly between the calculated directions. The conductivity mass is from the carriers' mean squared speed in those bands, by Boltzmann's weights. Their kT is set to two fifths of the phonons' energy, so that a parabolic band's current would be carried at that energy.", "For the coupling and the range of masses, a band is taken as a parabola in each direction, which understates α and the polaron's mass where it flattens further out. Where it doesn't reach the phonons' energy, the parabola is fitted where it comes nearest to that, and is rough. In the coupling, a split-off band counts by its Boltzmann factor at 300 K, or is left out if it's over 0.04 eV away and flat in some direction. A polaron's mass is the conductivity mass times the factor that Feynman's whole solution gives for the ellipsoid that best fits its band.", "With so narrow a calculated gap, ε∞ and a light band's mass can be far off, and the polarons' values with them."]}, "run_times": {"this_property": ["r²SCAN DFPT Γ-point phonons, permittivity and Born charges with their ground state (10 atoms, 192 k-points, further k-points of its own for the field's response): 38 s on 16 vCPUs (Intel Xeon).", "r²SCAN single point with band energies, 2 runs (10 atoms, 84 k-points, bands at 189 k-points): 6 to 7 s each on 16 vCPUs (AMD EPYC).", "r²SCAN single point with band energies (10 atoms, 84 k-points, bands at 190 k-points): 19 s on 4 vCPUs (Intel Xeon).", "Together these used 15 vCPU-minutes."]}}